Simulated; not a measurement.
{"formula": "Ca4PtCu3", "space_group": "Pmm2", "property": "optical response and colour of a metal", "method": {"name": "r²SCAN", "program": "dft", "known_error": "In our tests on 21 metals, its reflectance near 633 nm missed the measured one by 4 percentage points in the median, but by 19 to 28 in copper, TiN and AuAl₂, and in an earlier test by 38 in VN."}, "notes": ["The spectrum is that of independent particles, without local fields or spin–orbit coupling. The free electrons' damping isn't calculated, but taken as 0.1 eV. The transitions between bands are smeared by 0.1 eV, and their lifetimes, which would smooth peaks and dips, are left out.", "A reflectance is a flat surface's at normal incidence, and the colour is that of its mirror reflection in daylight. They and ε are means over polarisations. The film is free-standing and has that mean ε, and the sunlight is AM1.5G. The sphere is far smaller than the wavelength, and a value for a range is a mean over photon energy.", "r²SCAN puts the filled d bands of Cu too high, so any transitions from them begin too low, in a true metal by some tenths of an eV.", "The lowest plasmon is taken as the first energy at which ε₁ rises through zero with an ε₂ under 2, or under 5 if that zero is sharp. The strongest peak of energy loss can lie far higher."], "values": {"unscreened_plasma_energy_of_free_electrons_eV": 4.07, "least_unscreened_plasma_energy_over_polarisations_eV": 2.83, "polarisation_of_plasmon_and_onset": "along b", "lowest_plasmon_eV": 7.34, "interband_onset_eV": null, "reflectance_percent": {"450 nm": 49, "550 nm": 58, "633 nm": 57, "650 nm": 56}, "permittivity_at_633_nm": {"ε1": -5.6, "ε2": 13}, "interband_ε2": {"0.5 eV": 41, "0.75 eV": 31, "1 eV": 23, "1.25 eV": 18, "1.5 eV": 16, "2 eV": 13, "3 eV": 6.1, "5 eV": 4.0}, "plasmonic_quality_−ε1/ε2_at_633_nm": 0.43, "colour_CIELAB": {"L*": 80, "a*": -2, "b*": 7, "C*": 7}, "sunlight_absorbed_by_an_opaque_piece_percent": 40, "daylight_through_a_10_nm_film_percent": 39, "width_of_hyperbolic_range_eV": 0.0, "absorption_of_a_small_sphere_in_water_um2_per_um3": {"400 to 700 nm": 30, "700 to 1350 nm": 7.8}, "mean_interband_ε2_from_800_to_2500_nm": 24}, "structure": {"cell": {"a": 4.134, "b": 4.241, "c": 10.674}, "sites": [["Ca", "1a", 0, 0, 0], ["Ca", "1b", 0, 0.5, 0.2907], ["Ca", "1c", 0.5, 0, 0.5139], ["Ca", "1d", 0.5, 0.5, 0.7899], ["Pt", "1a", 0, 0, 0.7165], ["Cu", "1b", 0, 0.5, 0.5847], ["Cu", "1c", 0.5, 0, 0.2037], ["Cu", "1d", 0.5, 0.5, 0.0922]], "relaxed_in": "r²SCAN", "starting_structure": "a calculated one from the Alexandria database"}, "ground_state": {"method": "r²SCAN", "program": "dft", "energy_above_hull_meV_per_atom": 23, "magnetic_order": "none"}, "notes_on_the_results": {"notes": ["The free electrons' plasma energy is 4.07 eV (3.8 along a, 5.2 along b and 2.8 along c). The plasmon is given for light polarised along b, where the crystal conducts best. With the transitions between bands, the lowest plasmon lies at 7.34 eV, where that polarisation's ε₁ rises through zero and ε₂, with the free electrons' part, is 1.7. By axis, the lowest plasmons are: none under 8 eV (a zero at 2.77 eV is too damped) along a, 7.34 eV along b and none under 8 eV (a zero at 0.73 eV is too damped) along c.", "For light polarised along b, the ε₂ of the transitions between bands is already over 1 at 0.3 eV, the lowest energy that is looked at, so no onset is given. A clear window, in which it stays under 1 just above the plasmon, is looked for only where the plasmon lies under 5 eV.", "At 633 nm, by axis, ε is −2.1 + 10i along a, −11 + 13i along b and −3.5 + 16i along c. Depending on the polarisation, it reflects 47% along a, 68% along b and 55% along c, a contrast of 21 points.", "The absorption of a small sphere of it in water has no strong, clear peak between 0.5 and 5 eV, but rises to 110 μm² per μm³ by 5 eV. The sphere's plasmon needs ε₁ near −3.5 and a small ε₂.", "From 2.77 eV to 3.05 eV, ε₁ is negative for one polarisation and positive for another, and that is the widest of several such stretches. But to count as hyperbolic it has to be larger in size than ε₂ in both, and no such range is 0.05 eV wide. Within that stretch it comes nearest at 2.92 eV, where ε is 0.43 + 7.1i along a, −4.6 + 5.1i along b and −2.2 + 6.1i along c."]}, "run_times": {"this_property": ["r²SCAN single point with independent-particle optics (8 atoms, 336 k-points, 168-point k-mesh for the optics, 137 bands, k·p interpolation between the k-points): 1.9 min on 4 vCPUs (Intel Xeon)."]}}